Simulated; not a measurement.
{"formula": "Sr5Al2F16", "space_group": "Ccce", "property": "orbital make-up of the electronic states", "method": {"name": "r²SCAN, with Löwdin's projections of the states", "program": "our DFT code", "known_error": "In our tests on 61 crystals, our DFT code and VASP agreed within 0.05 eV on a centre and 1 point on a share nine times in ten, but another choice of orbitals often changes a share by 10 to 60% of itself, and typically moves a centre by 0.1 eV, or by 0.3 for an early metal's d and 0.7 for a metal's p."}, "notes": ["Our DFT code projects the states on free atoms' orbitals, made orthogonal by Löwdin's method, and our own script averages over energy, so counts and shares are approximate.", "A shell's centre is the mean energy of the middle 80% of its filled states, over all its element's atoms, and its marks are the means around their 10% and 90% points. Its count includes its share of the bonds, so a formally empty shell has one too.", "What a shell has below the lowest energy that is counted, as in the 2s bands of N, O and F, is left out, so its count can be short.", "Energies are from the valence-band top, and states are counted down to −12 eV. A shell may have gaps between its marks, so its centre is a mean and needn't be a level. Weight in a distant band can pull a mark far out, and the centre too.", "The shares of the highest filled and the lowest empty state are means over any states that are degenerate with them. Those within 0.3 eV can differ, since a flatter band nearby can outweigh that state.", "The empty d shell of Sr is projected on for the shares, and not for the counts.", "The d shell of Sr is wide enough to take in part of the neighbours' states, so its weight in the filled states can be too high.", "The remaining notes are on the crystal's structure and ground state.", "The gap of a halide in r²SCAN is typically 25 to 35% too narrow, by our tests."], "caution": "Some of these results are doubtful; see the notes after them.", "structure": {"origin_choice": 2, "cell": {"a": 7.458, "b": 12.485, "c": 14.089}, "sites": [["Sr", "4a", 0, 0.25, 0.25], ["Sr", "8g", 0, 0.25, 0.5332], ["Sr", "8h", 0.25, 0, 0.1223], ["Al", "8h", 0.25, 0, 0.3711], ["F", "16i", 0.0494, 0.0838, 0.8715], ["F", "16i", 0.148, 0.081, 0.4623], ["F", "16i", 0.164, 0.0841, 0.2792], ["F", "16i", 0.1906, 0.1979, 0.1038]], "relaxed_in": "r²SCAN", "starting_structure": "a measured one from the Crystallography Open Database"}, "values": {"filled_shells": {"Al 3p": {"electrons_per_atom": 0.5, "centre_eV": -2.89, "lower_mark_eV": -3.2, "upper_mark_eV": -1.7}, "F 2p": {"electrons_per_atom": 5.7, "centre_eV": -1.29, "lower_mark_eV": -3.0, "upper_mark_eV": -0.3}}, "shares_within_0.3_eV_of_the_valence_band_top_percent": {"F 2p": 98, "Sr 4d": 1, "the rest": 1}, "shares_within_0.3_eV_of_the_conduction_band_bottom_percent": {"Sr 4d": 11, "F 2p": 2, "the rest": 87}, "shares_of_the_highest_filled_state_percent": {"F 2p": 99, "the rest": 1}, "shares_of_the_lowest_empty_state_percent": {"Sr 4d": 9, "the rest": 91}}, "ground_state": {"method": "r²SCAN", "program": "our DFT code", "energy_above_hull_meV_per_atom": 0, "magnetic_order": "none"}, "notes_on_the_results": {"notes": ["The rest of the states lies in shells that aren't named, such as most elements' outer s, or in no orbital, as between the atoms. At the conduction-band bottom it is so large that the named shells are a poor description. Most metals' empty p shells aren't projected on, so their neighbours' counts and shares take in part of that weight."]}, "run_times": {"this_property": ["Our DFT code, r²SCAN single point with density of states, 2 runs (46 atoms, 48 k-points, 324-point k-mesh for the density of states): 65 to 69 s each on 16 vCPUs (AMD EPYC).", "Of these, the runs added for the analysis of the shells used 17 vCPU-minutes.", "Of these, the runs added for the analysis of the band edges used 18 vCPU-minutes."]}}